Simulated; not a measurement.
{"formula": "Rb3P11", "space_group": "Pbcn", "property": "electric field gradients and quadrupole couplings", "method": {"name": "r²SCAN+rVV10", "program": "dft", "known_error": "In our tests on 74 crystals, 83 quadrupole couplings of various elements lay typically 10% from the measured ones, and within 25% four times in five, though small ones can be far off."}, "notes": ["The gradients are for atoms at rest. Vzz is the tensor's principal value of largest size. A coupling is the size of eQVzz/h, for the isotope's tabulated quadrupole moment Q (Stone, IAEA, INDC(NDS)-0833, 2021). A site's number counts its element's sites in the structure's order.", "The remaining notes are on the crystal's structure and ground state.", "The gap in r²SCAN+rVV10 is typically 20 to 30% too narrow, by our tests."], "caution": "Some of these results are doubtful; see the notes after them.", "structure": {"cell": {"a": 10.63, "b": 14.638, "c": 10.369}, "sites": [["Rb", "4c", 0, 0.1948, 0.25], ["Rb", "8d", 0.2231, 0.4859, 0.0801], ["P", "4c", 0, 0.962, 0.25], ["P", "8d", 0.0192, 0.3417, 0.5032], ["P", "8d", 0.0759, 0.136, 0.8863], ["P", "8d", 0.0795, 0.3698, 0.8192], ["P", "8d", 0.0979, 0.2131, 0.5663], ["P", "8d", 0.1787, 0.2391, 0.7635]], "relaxed_in": "r²SCAN+rVV10", "starting_structure": "a calculated one from the Materials Project"}, "values": {"sites": {"Rb1": {"Vzz_1e21_V_per_m2": -1.02, "asymmetry": 0.86, "Vzz_axis": "along b (towards a neighbouring P)", "isotope": "87Rb", "quadrupole_coupling_size_MHz": 3.3, "highest_NQR_line_MHz": 1.84}, "Rb2": {"Vzz_1e21_V_per_m2": -3.65, "asymmetry": 0.86, "Vzz_axis": "at 15° to its shortest bond (to P)", "isotope": "87Rb", "quadrupole_coupling_size_MHz": 11.8, "highest_NQR_line_MHz": 6.58}, "P1": {"Vzz_1e21_V_per_m2": -12.2, "asymmetry": 0.86}, "P2": {"Vzz_1e21_V_per_m2": -12.4, "asymmetry": 0.8}, "P3": {"Vzz_1e21_V_per_m2": -10.2, "asymmetry": 0.33}, "P4": {"Vzz_1e21_V_per_m2": -10.2, "asymmetry": 0.35}, "P5": {"Vzz_1e21_V_per_m2": -10.3, "asymmetry": 0.25}, "P6": {"Vzz_1e21_V_per_m2": -8.64, "asymmetry": 0.04}}}, "ground_state": {"method": "r²SCAN+rVV10", "program": "dft", "energy_above_hull_meV_per_atom": 0, "magnetic_order": "none"}, "notes_on_the_results": {"notes": ["Where the asymmetry is near 1, Vzz's sign and axis say little."]}, "run_times": {"this_property": ["r²SCAN+rVV10 single point with electric field gradients (56 atoms, 24 k-points): 20 s on 16 vCPUs (AMD EPYC)."]}}